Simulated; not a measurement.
{"formula": "WMoS4", "space_group": "Cmm2", "property": "dielectric response", "method": {"name": "r²SCAN perturbation theory for the field, and r²SCAN+rVV10 finite displacements for the vibrations, at 0 K", "program": "dft"}, "notes": ["In our tests on crystals that have gaps under 1.5 eV and no Pb or Bi, the electronic permittivity was up to 40% off.", "The indices and the reflectance, at normal incidence, hold well below the gap and above the vibrations, and the polarisability is by Clausius and Mossotti's relation. A single permittivity is a mean over directions, and the single index and the reflectance follow from the mean electronic permittivity. The principal indices are listed lowest first, and the birefringence is their spread.", "Tensors have x along a and y in the plane of a and b, and a Born tensor is that of the atom at its site's listed position, with a row for each direction of the field. An element's sites are numbered in the structure's order.", "The listed frequencies are harmonic, at Γ and transverse, with each degenerate set given once. Stability away from Γ wasn't calculated.", "The values leave out spin–orbit coupling."], "caution": "Some of these results are doubtful; see the notes after them.", "structure": {"cell": {"a": 3.179, "b": 12.644, "c": 5.488}, "sites": [["W", "2a", 0, 0, 0], ["Mo", "2b", 0, 0.5, 0.4978], ["S", "4e", 0, 0.1233, 0.3318], ["S", "4e", 0, 0.3769, 0.833]], "relaxed_in": "r²SCAN+rVV10", "starting_structure": "a calculated one from the Open Quantum Materials Database"}, "values": {"static_permittivity": 11.0, "electronic_permittivity": 10.9, "ionic_permittivity": 0.07, "refractive_index": 3.31, "principal_refractive_indices": [2.305, 3.696, 3.725], "birefringence": 1.42, "reflectance_below_the_gap": 0.287, "electronic_polarisability_Å3_per_formula_unit": 20.2, "static_permittivity_tensor": [[14.0, 0, 0], [0, 5.33, 0], [0, 0, 13.8]], "electronic_permittivity_tensor": [[13.9, 0, 0], [0, 5.31, 0], [0, 0, 13.7]], "born_charges_e": [{"site": "W", "mean": -0.16, "tensor": [[-0.28, 0, 0], [0, -0.16, 0], [0, 0, -0.02]]}, {"site": "Mo", "mean": -0.91, "tensor": [[-0.95, 0, 0], [0, -0.56, 0], [0, 0, -1.2]]}, {"site": "S1", "mean": 0.33, "tensor": [[0.38, 0, 0], [0, 0.19, -0.02], [0, -0.03, 0.43]]}, {"site": "S2", "mean": 0.2, "tensor": [[0.24, 0, 0], [0, 0.17, -0.05], [0, 0.01, 0.18]]}], "infrared_active_frequencies_cm-1": [146, 158, 207, 289, 336, 344, 369, 373, 377, 380, 413, 422, 458], "permittivity_that_each_adds": [0.0, 0.0, 0.01, 0.0, 0.0, 0.0, 0.0, 0.02, 0.0, 0.02, 0.0, 0.0, 0.01], "other_optical_frequencies_cm-1": [294, 321], "highest_polar_longitudinal_frequency_cm-1": 459}, "ground_state": {"method": "r²SCAN+rVV10", "program": "dft", "energy_above_hull_meV_per_atom": 3, "magnetic_order": "none"}, "notes_on_the_results": {"notes": ["Light that passes straight through the layers has indices of 3.696 and 3.725, which differ by 0.029.", "For a field straight across the layers the static permittivity is 5.33. Of the 0.07 that the ions add to the mean permittivity, 0.02 comes from the vibration at 380 cm⁻¹ (kinetic energy 59% S and 39% Mo), 0.02 from that at 373 cm⁻¹ (70% S, 18% Mo and 12% W) and 0.01 from that at 207 cm⁻¹ (42% Mo, 40% W and 18% S). The polar vibrations' mean frequency, weighted by what each adds and taken over inverse squares, is 324 cm⁻¹. That leaves out those under 207 cm⁻¹, which together add under 0.01.", "The lowest optical vibration's kinetic energy is 35% Mo, 34% S and 31% W, and the highest one's 64% S and 29% Mo.", "In this method a strain lowers the structure's energy, so it is mechanically unstable, and these values are for it undistorted.", "The remaining notes are on the crystal's structure and ground state.", "At its size, the gap in r²SCAN+rVV10 is typically 20 to 40% too narrow, by our tests, and can be under half the real one."], "on_the_method": {"known_error": "In our tests against measurements, in r²SCAN, electronic permittivities over 5, in transition metals' compounds, were typically 16% too high (12 crystals), and static ones under 20 in those compounds were 13% off (10, mostly measured at room temperature)."}}, "run_times": {"this_property": ["r²SCAN+rVV10 finite-difference Γ-point phonons with their ground state (6 atoms, 160 k-points): 29 s on 16 vCPUs (AMD EPYC).", "r²SCAN DFPT permittivity and Born charges with their ground state (6 atoms, 160 k-points, further k-points of its own for the field's response): 11 s on 16 vCPUs (AMD EPYC).", "Together these used 11 vCPU-minutes."]}}